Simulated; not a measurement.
{"formula": "CrTa2Se2S4", "space_group": "R3m", "property": "magnetic moments under pressure", "method": {"name": "r²SCAN+rVV10, from cells of slightly less and more volume with the shape and atoms relaxed, at 0 K", "program": "dft", "known_error": "In our tests of r²SCAN on three strongly magnetic metals, the net moment's fall with pressure was within 12% of the measured one in two of them, but three times too small in YFe₂, and in 29 crystals whose d ln m/d ln V was 1 or more, another meta-GGA found no magnetic order in half, and typically differed by a factor of two in the rest."}, "notes": ["Its molecules, chains or layers are only weakly bound to one another, so the modulus, and any slope per GPa, is rough.", "The values leave out spin–orbit coupling.", "The remaining notes are on the crystal's structure and ground state.", "Without a U, r²SCAN+rVV10 can turn an insulating sulfide or selenide with moments into a metal, as r²SCAN did GaV₄S₈ in our tests, though most such metals had no gap in HSE06 either.", "r²SCAN+rVV10 can give a metal moments that are too large, or that the real one lacks, and can choose the wrong order."], "values": {"log_moment_slope_with_log_volume": 0.57, "hydrostatic_bulk_modulus_GPa": 36.0}, "structure": {"cell": {"a": 3.319, "c": 56.325}, "sites": [["Cr", "3a", 0, 0, 0], ["Ta", "3a", 0, 0, 0.2217], ["Ta", "3a", 0, 0, 0.4451], ["Se", "3a", 0, 0, 0.3056], ["Se", "3a", 0, 0, 0.3611], ["S", "3a", 0, 0, 0.0841], ["S", "3a", 0, 0, 0.1395], ["S", "3a", 0, 0, 0.5274], ["S", "3a", 0, 0, 0.5827]], "relaxed_in": "r²SCAN+rVV10", "starting_structure": "a calculated one from the Alexandria database"}, "ground_state": {"method": "r²SCAN+rVV10", "program": "dft", "energy_above_hull_meV_per_atom": 70, "magnetic_order": "ferrimagnetic"}, "notes_on_the_results": {"notes": ["With 2% less and more volume (steps of 0.02 in ln V), and the shape and atoms relaxed, in the same magnetic order, the pressure changes by +0.81 and −0.63 GPa, which is a bulk modulus of 36.0 GPa. Each 1% of volume changes a by 0.12% and c by 0.75%.", "The integral of the spin density's size, which is 0.46 μB per atom, changes by −1.23% when squeezed and by +1.05% when stretched, so d ln m/d ln V is 0.57. The net moment changes by +0.004 and −0.003 μB per formula unit.", "The remaining notes are on the crystal's structure and ground state.", "The crystal's relaxation began in space group P3m1 with 9 atoms in the primitive cell, and didn't keep that symmetry.", "Its opposed Cr and Ta moments are equal, as in an antiferromagnet, and it counts as ferrimagnetic only because no symmetry relates their sites."]}, "run_times": {"this_property": ["r²SCAN+rVV10 relaxation in a fixed cell, 9 runs (36 atoms, 140 k-points, spin-polarised): from 6.3 min (2 steps) to 16 min (5 steps) on 16 vCPUs (AMD EPYC), summing to 97 min."]}}